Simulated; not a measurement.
{"formula": "CdZnSe2", "space_group": "P3m1", "property": "point defect", "of": {"defect": "Se on Zn's site"}, "method": {"name": "DD-RSH-CAM supercell at one k-point, with the atoms held where r²SCAN+rVV10 left them after a search in PBEsol, and corrected for its size", "program": "VASP 6.6.1, with our DFT code for the band gap and the permittivities, and pydefect 0.10.1 for the correction"}, "notes": ["Charges from +4 to −2 were calculated, in a supercell of 48 atoms whose images lie 10.7 Å apart. There, at one mean-value k-point, away from Γ, VASP relaxed 27 defect structures with PBEsol, and then, with r²SCAN+rVV10, the best at each charge that the defect held. A relaxation stops, often at its first step in the second functional, once it is predicted to gain under 4 meV more in the first or 8 meV in the second, and that gain is counted. One that runs out of steps may have up to 50 meV left. The size correction (after Kumagai and Oba) uses a static permittivity of 9.5 to 9.7 by axis.", "Only the nearest neighbours are listed, so longer bonds may be left out.", "The remaining notes are on the crystal's structure and ground state.", "The gap in r²SCAN+rVV10 is typically 20 to 30% too narrow, by our tests."], "caution": "Some of these results are doubtful; see the notes after them.", "values": {"host_band_gap_eV": 2.31, "stable_charges": [2, 1, 0, -2], "further_charges_may_be_stable": true, "transition_levels": [{"charges": "+2/+1", "above_valence_band_eV": 0.16, "below_conduction_band_eV": 2.15}, {"charges": "+1/0", "above_valence_band_eV": 0.48, "below_conduction_band_eV": 1.83}, {"charges": "0/-2", "above_valence_band_eV": 1.85, "below_conduction_band_eV": 0.46}]}, "structure": {"cell": {"a": 4.13, "c": 6.857}, "sites": [["Cd", "1a", 0, 0, 0], ["Zn", "1b", "1/3", "2/3", 0.492], ["Se", "1a", 0, 0, 0.3836], ["Se", "1b", "1/3", "2/3", 0.8476]], "relaxed_in": "r²SCAN+rVV10", "starting_structure": "a calculated one from the Open Quantum Materials Database"}, "ground_state": {"method": "r²SCAN+rVV10", "program": "our DFT code", "energy_above_hull_meV_per_atom": 29, "magnetic_order": "none"}, "notes_on_the_results": {"notes": ["VASP then ran DD-RSH-CAM on five of the defect's structures and on the perfect cell, with the atoms held. Those are the states that were stable in r²SCAN or might become so, and the hybrid hasn't tested any other charge. The valence-band top is the perfect cell's highest level, moved by r²SCAN's step from its k-point to the true top, and the gap of 2.3 eV is DD-RSH-CAM's by our DFT code. DD-RSH-CAM's share of exact exchange falls from 100% at short range to 16% at long range, which is the inverse of the crystal's electronic permittivity, and is half way between at 0.4 Å.", "As the Fermi level rises through the gap, the defect's charge goes from +2 to +1, then 0, then −2. (+2/+1) lies 0.16 eV above the valence-band top and 2.15 eV below the conduction-band bottom. (+1/0) lies 0.48 eV above the valence-band top and 1.83 eV below the conduction-band bottom. (0/−2) lies 1.85 eV above the valence-band top and 0.46 eV below the conduction-band bottom. It takes more than one electron at once, but there the charge −1 lies 0.06 eV higher, so near that a negative U isn't shown.", "Counting from the valence-band top, the study from r²SCAN+rVV10's energies, in HSE06's gap of 1.8 eV, has (+1/0) at 0.24 eV; (0/−2) at 1.41 eV. That puts (+1/0) 1.52 eV and (0/−2) 0.35 eV below HSE06's conduction-band bottom.", "At a charge of +2, it has 4 Se at 2.41 to 2.69 Å, where Zn had 4 Se at 2.44 to 2.50 Å. At a charge of +1, with one unpaired electron and 81% of the atoms' spin on two Se, it has 3 Se at 2.44 to 2.63 Å, where Zn had 4 Se at 2.44 to 2.50 Å (of which 1 Se is now 3.15 Å away), and lies 0.5 Å off the site. At a charge of 0, it has 3 Se at 2.45 to 2.63 Å, where Zn had 4 Se at 2.44 to 2.50 Å (of which 1 Se is now 3.47 Å away), and lies 0.9 Å off the site. At a charge of −2, it has 2 Se at 2.49 to 3.00 Å, 1 Zn at 2.52 Å and 1 Cd at 2.76 Å, where Zn had 4 Se at 2.44 to 2.50 Å (of which 2 Se are now 3.49 to 3.78 Å away), and lies 1.8 Å off the site, and one Se atom has moved 1.3 Å away from the defect's site.", "At a charge of +2, DD-RSH-CAM leaves a force of 0.8 eV/Å, net of any in the perfect cell, on an atom, so that state might gain up to some tenths of an eV by relaxing.", "That near the valence-band top, and at so high a charge, (+2/+1) may not lie in the gap at all, given the error of the correction for the cell's size.", "The remaining notes are on the crystal's structure and ground state.", "Another structure of this formula, one built by analogy in space group I-42d, lies 25 meV per atom below the crystal."], "on_the_method": {"known_error": "This sort of defect wasn't checked systematically, but donors' levels deeper than 0.1 eV were 0.4 eV from measured ones on average, and anion vacancies' 0.2 eV."}}, "run_times": {"this_property": ["Our DFT code, r²SCAN DFPT permittivity and Born charges with their ground state (4 atoms, 288 k-points, 1,125-point k-mesh for the density and further k-points of its own for the field's response): 1.7 min on 4 vCPUs (AMD EPYC).", "Our DFT code, RPA@r²SCAN dielectric matrix at one q-point with its ground state (4 atoms, 9 k-points, 909 empty bands, 150 eV screening cutoff): 12 s on 16 vCPUs (Intel Xeon).", "Our DFT code, DD-RSH-CAM single point (4 atoms, 196 k-points): 39 s on 16 vCPUs (Intel Xeon).", "Our DFT code, r²SCAN single point, 2 runs (4 atoms): 5 s (144 k-points) and 8 s (450 k-points) on 4 vCPUs (AMD EPYC).", "Our DFT code, r²SCAN single point with band energies, 2 runs (4 atoms, 144 k-points): 7 s (bands at 4 k-points) and 10 s (bands at 82 k-points) on 4 vCPUs (AMD EPYC).", "Our DFT code, HSE06 single point (4 atoms, 196 k-points): 22 s on 16 vCPUs (Intel Xeon).", "Our DFT code, r²SCAN single point with band energies (4 atoms, 240 k-points, bands at 4 k-points): 9 s on 4 vCPUs (Intel Xeon).", "Our DFT code, r²SCAN DFPT Γ-point phonons, permittivity and Born charges with their ground state (4 atoms, 288 k-points, 648-point k-mesh for the density and further k-points of its own for the field's response): 41 s on 16 vCPUs (Intel Xeon).", "pydefect, finite-size charge corrections, 29 runs: 2 to 5 s each on 4 vCPUs, summing to 76 s.", "Its runs, timed or not, include those on the perfect crystal, and the semilocal search for the defect's structures."]}}